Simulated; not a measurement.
{"formula": "Ca2Ta2O7", "space_group": "C2/m", "property": "surface energy and band edges", "of": {"face": "(1 1 0)", "termination": "O, with O at 0.27 Å and Ca at 0.67 Å beneath it as cut"}, "method": {"name": "r²SCAN on a slab, with HSE06 for the band edges that are marked so", "program": "dft", "known_error": "In our tests on ten faces, ionisation energies were on average 0.4 eV off in HSE06 and 0.8 in r²SCAN, and up to 1.1 and 1.7 too low (MgO), and seven faces' affinities 0.3 and 0.4 eV off on average, and up to 0.9 and 1.2; the surface energy is untested."}, "notes": ["The band edges are the crystal's own, and leave out the face's states in the gap.", "The cut breaks 12.4 Ca–O (2.35 to 2.42 Å) and 6.2 Ta–O (2.25 Å) bonds per nm², for the two new faces together.", "The slab is bare and stoichiometric. A learned potential (PET-OMat) chose its cut and starting positions, from which r²SCAN relaxed it, with its middle held. A reconstruction may have been missed.", "The values leave out spin–orbit coupling.", "The remaining notes are on the crystal's structure and ground state.", "In a wide-gap oxide of Ti, V, Nb, Ta, Mo or W, the gap in r²SCAN is typically 0 to 15% below the measured edge of absorption, by our tests."], "caution": "The crystal's structure or ground state is in some doubt; see the notes after the results.", "values": {"surface_energy_J_per_m2": 0.87, "ionisation_energy_eV": 7.46, "electron_affinity_eV": 2.31, "ionisation_energy_hse06_eV": 8.24, "electron_affinity_hse06_eV": 1.96, "gap_at_face_eV": 4.57, "filled_surface_states_above_valence_top_eV": 0.57, "tensile_surface_stress_averaged_over_directions_N_per_m": 1.1, "outer_atoms_move_out_from_slab_middle_A": {"O": -0.07}}, "structure": {"cell": {"a": 6.709, "b": 9.698, "c": 5.514, "beta": 100.68}, "sites": [["Ca", "4g", 0, 0.3122, 0], ["Ta", "4i", 0.255, 0, 0.3906], ["O", "2c", 0, 0, 0.5], ["O", "4i", 0.4345, 0, 0.707], ["O", "8j", 0.2265, 0.1588, 0.2055]], "relaxed_in": "r²SCAN", "starting_structure": "a calculated one from the Alexandria database", "slab": {"atoms": 33, "thickness_A": 16.4, "surface_cell": {"a": 5.51, "b": 5.9, "gamma": 83.9}}}, "ground_state": {"method": "r²SCAN", "program": "dft", "energy_above_hull_meV_per_atom": 58, "magnetic_order": "none"}, "notes_on_the_results": {"notes": ["The remaining notes are on the crystal's structure and ground state.", "The crystal lies 58 meV per atom above another structure of this formula, one built by analogy with a form of Ca₂Nb₂O₇, in space group P2_1.", "Another structure of this formula, a measured one (COD 1001177) in space group Fd-3m, lies 42 meV per atom below the crystal."]}, "run_times": {"this_property": ["The learned potential PET-OMat, first guess at the structure, which DFT may not use (11 atoms): 11 s on 4 vCPUs (AMD EPYC).", "The learned potential PET-OMat, screening and relaxations of candidate slabs, 3 runs (at most 128 atoms): from 83 s (1 face) to 9.9 min (14 faces) on 16 vCPUs (AMD EPYC), summing to 13 min.", "r²SCAN relaxation in a fixed cell, 6 runs (9 k-points, cell with vacuum): from 11 s (22 atoms, 5 steps) to 31 s (55 atoms, 6 steps) on 16 vCPUs (AMD EPYC), summing to 1.9 min.", "r²SCAN single point, 5 runs (cell with vacuum): from 12 s (22 atoms, 16 k-points) to 18 s (55 atoms, 9 k-points) on 16 vCPUs (AMD EPYC), summing to 79 s.", "r²SCAN single point, 7 runs: from 8 s (11 atoms, 80 k-points) to 29 s (33 atoms, 12 k-points, cell with vacuum) on 4 vCPUs (AMD EPYC), summing to 2.0 min.", "r²SCAN single point with band energies, 3 runs (cell with vacuum): from 38 s (33 atoms, 16 k-points, bands at 38 k-points) to 53 s (55 atoms, 9 k-points, bands at 20 k-points) on 16 vCPUs (AMD EPYC), summing to 2.2 min.", "r²SCAN single point with band energies, 2 runs (11 atoms, bands at 1 k-point): 6 s (30 k-points) and 6 s (48 k-points) on 4 vCPUs (AMD EPYC).", "HSE06 single point with band energies (11 atoms, 30 k-points, bands at 7 k-points): 11 s on 16 vCPUs (AMD EPYC).", "HSE06 single point, 3 runs (cell with vacuum): from 24 s (22 atoms, 9 k-points) to 33 s (33 atoms, 4 k-points) on 16 vCPUs (AMD EPYC), summing to 85 s.", "Together these used 5.4 vCPU-hours.", "These runs were for 3 cuts of its faces together."]}}